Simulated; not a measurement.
{"formula": "AgSb", "space_group": "Cmcm", "property": "plasma frequency and Fermi velocity", "method": {"name": "r²SCAN+rVV10", "program": "The DFT code and BoltzTraP2 26.3.1", "known_error": "In our tests on 28 metals, its plasma frequencies missed the measured ones by 13% in the median and were mostly too high, most of all in the magnets Fe and FeSn, at 1.7 and 2.6 times the measured."}, "notes": ["BoltzTraP2 interpolated the bands from 4780 irreducible k-points. The sums over the Fermi surface are at 300 K, without spin–orbit coupling. The plasma frequency is Drude's, unscreened. All electrons are taken to have one mean free path λ, which isn't calculated. Correlations that make electrons heavier are left out."], "structure": {"cell": {"a": 3.031, "b": 14.243, "c": 4.143}, "sites": [["Ag", "4c", 0, 0.2002, 0.25], ["Sb", "4c", 0, 0.4115, 0.25]], "relaxed_in": "r²SCAN+rVV10", "starting_structure": "a calculated one from the Alexandria database"}, "values": {"plasma_frequency_eV": 7.11, "rms_fermi_velocity_1e5_m_per_s": 10.9, "resistivity_times_mean_free_path_1e-16_ohm_m2": 11.0, "lowest_plasma_frequency_eV": 5.36, "highest_plasma_frequency_eV": 8.46, "resistivity_times_mean_free_path_along_best_axis_1e-16_ohm_m2": 8.86, "resistivity_times_mean_free_path_along_worst_axis_1e-16_ohm_m2": 17.1}, "ground_state": {"method": "r²SCAN+rVV10", "program": "dft", "energy_above_hull_meV_per_atom": 103, "magnetic_order": "none"}, "notes_on_the_results": {"notes": ["The plasma frequency is 8.46 eV along a, 7.17 along c and 5.36 along b, with a root mean square of 7.11. On their own k-mesh, these sums have 0.36 states per eV and atom at the Fermi level.", "The resistivity times λ is 8.86 × 10⁻¹⁶ Ω m² along a, 9.94 along c and 17.1 along b, with a harmonic mean of 11.0.", "The remaining notes are on the crystal's structure and ground state.", "The crystal's relaxation began in space group P2_1/m with 4 atoms in the primitive cell, and ended within 0.03 Å of the higher symmetry of space group Cmcm."]}, "run_times": {"this_property": ["r²SCAN+rVV10 single point with band energies (4 atoms, 528 k-points, bands at 230 k-points): 13 s on 4 vCPUs (AMD EPYC).", "r²SCAN+rVV10 single point with band energies, 8 runs (4 atoms, 528 k-points): from 7 s (bands at 660 k-points) to 14 s (bands at 1,694 k-points) on 16 vCPUs (AMD EPYC), summing to 81 s.", "BoltzTraP2, band interpolation and Boltzmann transport, 3 runs (4 atoms, 4 bands): from 7 s (660 irreducible k-points) to 22 s (1,694 irreducible k-points) on 4 vCPUs (AMD EPYC), summing to 38 s.", "BoltzTraP2, band interpolation and Boltzmann transport (4 atoms, 4 bands, 4,780 irreducible k-points): 62 s on 32 vCPUs (Intel Xeon).", "Together these used 58 vCPU-minutes."]}}